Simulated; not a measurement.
{"material": "A free film of monoclinic (P2₁/c) ZrO2 with (-111) faces, 5 layers of cations thick, at its crystal's own lattice, with 4 × (H2O taken up) on each face of the cell", "series": ["A free film of monoclinic (P2₁/c) ZrO2 with (-111) faces, 5 layers of cations thick, at its crystal's own lattice, with both faces ended alike. What changes is the ending.", "A free film of a compound in the phase monoclinic (P2₁/c) with (-111) faces, 5 layers of cations thick, at its crystal's own lattice, with 4 × (H2O taken up) on each face of the cell. What changes is the compound.", "A free film of monoclinic (P2₁/c) ZrO2 with (-111) faces, 5 layers of cations thick, at its crystal's own lattice, with n × (H2O taken up) on each face of the cell. What changes is the number n.", "A free film of monoclinic (P2₁/c) ZrO2 with (-111) faces, at its crystal's own lattice, with 4 × (H2O taken up) on each face of the cell. What changes is the thickness.", "A free film of ZrO2 with faces that come from the fluorite cube's {111}, 5 layers of cations thick, at its crystal's own lattice, with 4 × (H2O taken up) on each face of the cell. What changes is the phase and its face."], "method": "Plane-wave PAW DFT in VASP 6.6.1, with static nuclei and a 600 eV cutoff, on a neutral periodic film of Zr20O48H16 with 14 Å of vacuum and a dipole correction. It was cut from the crystal's r²SCAN+rVV10 structure (indexed on a cell of 5.130, 5.234 and 5.291 Å at 90.0°, 99.1° and 90.0°), with a face of 6.760 × 7.328 Å at 63.6°. Energies are on a 1×2 k-mesh that is shifted off Γ. Levels are on a 2×2 one with Γ, which can miss a band's edge, and so are HSE06's energies, as differences from r²SCAN+rVV10's. One-shot HSE06 is HSE06's energy and levels on r²SCAN+rVV10's orbitals, without self-consistency. There is no vibrational energy, substrate or electrode. The learned potential PET-MAD, with an electrostatic term of ours, relaxed 830 arrangements of a face on 1 cut of the crystal, with the inside held, and then 48 whole films. It also relaxed 5 starts made from the forms that like films take at another thickness or strain, in a smaller cell or in a like compound. With steps from PET-MAD, r²SCAN+rVV10 relaxed 3 structures, and this is the lowest that keeps the phase. The others ended +0.02 and +0.06 eV from it. No larger cell was searched, and no other phase unless this film or a like one fell into it. Every atom was free, with no symmetry. The other functionals' values are single points on that structure and on its crystal's. By our own marks, a film keeps its phase if at most a twentieth of its middle layers' bonds break, as few are new, and as vectors they lie within 0.42 Å of the crystal's on average. A bond that moves by over 1.2 Å counts as broken.", "known_errors": ["r²SCAN+rVV10's adsorption energies of water, with no vibrations, against 10 heats measured on oxides' powders: 39% off on average (our mark is 25%), and 10 are too large in size; the changes between them are 59% off (mark 50%), and 26 of 33 go the right way. This missed our marks.", "r²SCAN+rVV10's adsorption energies of water and ammonia, with no vibrations, against 6 from thermal desorption off single faces of TiO2 and MgO: 24% off on average (our mark is 25%), and 5 are too large in size; the changes between them are 40% off (mark 50%), and 6 of 6 go the right way. This met our marks.", "r²SCAN+rVV10's surface energies with water, against 7 measured on powders: 62% off on average (our mark is 25%), and 0 are too large in size; the changes between them are 92% off (mark 50%), and 13 of 17 go the right way. This missed our marks.", "The crystals' ionisation energies in HSE06, one-shot or self-consistent, against 9 from photoemission on oxides and GaN: 7% off on average (our mark is 10%), and 3 are too large in size; the changes between them are 71% off (mark 50%), and 24 of 27 go the right way. This missed our marks.", "A search with twice the effort, from another seed, found a lower form, by over 0.02 J/m², in 3 of 34 films with an ending or moved ions that keep their phase. The largest gain was 0.09 J/m², or 8% of their mean surface energy.", "The records give the forms so found, but a film with no such start may have missed as much.", "With hydrogen on the faces, the levels depend on which of several nearly tied arrangements is lowest. In 33 of our first 94 watered films with several forms, those within 0.1 eV of each other differed by over 0.5 eV in the vacuum's step, and by up to 1.9 eV, or 30% of an ionisation energy.", "In PBEsol, Quantum ESPRESSO's energies for each area differ from VASP's by 1.1% on average, in 82 of our bare films.", "On average over the 319 of our bare ZrO2 films that had both, one-shot HSE06 differs from self-consistent HSE06 by 0.2% in the energy for each area, +0.05 eV (+0.6%) in the ionisation energy and +0.12 eV (+2.4%) in the gap."], "doubts": ["Some of these results are doubtful; see the notes after them."], "thickness_at_the_crystal's_density_nm": 1.58, "r²SCAN+rVV10_phase": "Of the 50 bonds that its middle has as cut, it has broken 0, and it has made 0 new. As vectors they lie 0.03 Å from the crystal's. The coordination there is 6.7. So it keeps its phase.", "energies": {"about": "The film's energy over that of its crystal and the gases, for the area of its two faces, so it's their mean. The cell takes up 8 H2O, as free molecules at 0 K.", "surface_energy_J_per_m2": {"r²SCAN+rVV10": -0.393, "r²SCAN": -0.417, "PBEsol": -0.496, "LDA": -0.803, "one-shot HSE06": -0.297}, "the_compound's_usual_phase": "monoclinic (P2₁/c)", "the_film's_energy_over_that_phase's_crystal_and_the_gases_meV_per_cation": {"r²SCAN+rVV10": -108.8, "r²SCAN": -115.6, "PBEsol": -137.5, "LDA": -222.3, "one-shot HSE06": -82.4}, "coverage": "9.01 × (H2O taken up) per nm²", "energy_of_the_change_from_the_bare_film_eV": {"for": "each (H2O taken up)", "r²SCAN+rVV10": -1.216, "r²SCAN": -1.078, "PBEsol": -1.093, "LDA": -1.452, "one-shot HSE06": -0.929, "methods_agree_on_the_sign": "yes"}}, "r²SCAN+rVV10_stress": {"about": "The film's stress beyond its crystal's, as the mean of its two faces. It's positive where a face would shrink, and x is along the cell's first axis.", "surface_stress_N_per_m": {"xx": 1.17, "yy": 1.45, "xy": 0.22}}, "levels_eV": {"the_top's_vacuum_over_the_bottom's": {"r²SCAN+rVV10": 0.0, "r²SCAN": 0.0, "PBEsol": 0.0, "LDA": 0.0}, "about_the_edges": "Against the vacuum beside each face. The film's own edges are its last filled and first empty levels, wherever in the film they lie. The crystal's edges are those of the bulk, placed by the mean potential at the middle layers' cations, so they leave out surface states and confinement.", "the_film's_own_edges": {"r²SCAN+rVV10": {"top": {"ionisation_energy": 5.58, "electron_affinity": 1.34}, "bottom": {"ionisation_energy": 5.58, "electron_affinity": 1.34}, "gap": 4.24}, "one-shot HSE06": {"top": {"ionisation_energy": 6.31, "electron_affinity": 0.9}, "bottom": {"ionisation_energy": 6.31, "electron_affinity": 0.9}, "gap": 5.41}}, "the_crystal's_edges": {"r²SCAN+rVV10": {"top": {"ionisation_energy": 5.56, "electron_affinity": 1.41}, "bottom": {"ionisation_energy": 5.56, "electron_affinity": 1.42}, "gap": 4.15}, "one-shot HSE06": {"top": {"ionisation_energy": 6.29, "electron_affinity": 0.98}, "bottom": {"ionisation_energy": 6.29, "electron_affinity": 0.98}, "gap": 5.31}}, "change_in_the_crystal's_ionisation_energy_from_the_bare_film_as_the_faces'_mean": {"r²SCAN+rVV10": -1.6, "one-shot HSE06": -1.6, "methods_agree_on_the_sign": "yes"}}, "r²SCAN+rVV10_structure": {"about": "Coordinations are Hoppe's effective ones, with their weighted bond lengths. An anion's charge is Bader's, with its hydrogens'. A face's anions are those down to 1.2 Å under its outer layer of cations.", "space_group_within_0.05_A": "P-1", "its_cut_leaves_two_like_faces": true, "the_crystal": {"coordination": 6.7, "bond_A": 2.143, "bader_charge_e": 2.68, "anions": ["4 O on 3 cations at 2.10 Å, -1.31 e", "4 O on 4 cations at 2.21 Å, -1.36 e"]}, "layers_of_cations_from_the_top": {"coordination": [6.7, 6.7, 6.7, 6.7, 6.7], "bond_A": [2.15, 2.142, 2.142, 2.142, 2.15], "bader_charge_e": [2.68, 2.67, 2.68, 2.67, 2.68]}, "spacings_between_them_A": [3.159, 3.168, 3.169, 3.159], "their_changes_from_the_crystal's_percent": [0.0, 0.3, 0.3, 0.0], "each_face's_anions_and_any_foreign_ones_inside": {"top": ["4 O on 3 cations at 2.13 Å, -1.32 e", "2 O on 4 cations at 2.20 Å, -1.36 e", "1 OH on 1 cation at 2.17 Å, -0.69 e", "1 OH on 2 cations at 2.21 Å, -0.70 e", "1 OH2 on 0 cations, -0.02 e", "2 OH2 on 1 cation at 2.37 Å, +0.00 e"], "bottom": ["4 O on 3 cations at 2.13 Å, -1.32 e", "2 O on 4 cations at 2.20 Å, -1.36 e", "1 OH on 1 cation at 2.17 Å, -0.69 e", "1 OH on 2 cations at 2.21 Å, -0.70 e", "1 OH2 on 0 cations, -0.02 e", "2 OH2 on 1 cation at 2.37 Å, +0.00 e"]}, "cell_A": [[6.76, 0.0, 0.0], [3.255, 6.566, 0.0], [0.0, 0.0, 34.9]], "fractional_positions": {"H": "0.7737 0.5390 0.7994; 0.9534 0.6877 0.7625; 0.6524 0.6510 0.7616; 0.2925 0.2387 0.7558; 0.4431 0.0042 0.7523; 0.3156 0.7746 0.7491; 0.9341 0.8956 0.7465; 0.7838 0.3148 0.7394; 0.9366 0.5791 0.2606; 0.7866 0.9989 0.2536; 0.4044 0.1197 0.2510; 0.2769 0.8902 0.2478; 0.4278 0.6557 0.2442; 0.0676 0.2438 0.2384; 0.7666 0.2071 0.2375; 0.9468 0.3559 0.2006", "O": "0.8011 0.5532 0.7728; 0.4471 0.1412 0.7544; 0.0368 0.7520 0.7495; 0.4373 0.8003 0.7405; 0.8028 0.2112 0.7205; 0.1483 0.3555 0.7033; 0.7085 0.8759 0.6958; 0.3997 0.5207 0.6895; 0.1230 0.8972 0.6783; 0.7969 0.5378 0.6615; 0.3555 0.0696 0.6559; 0.7152 0.1905 0.6468; 0.0933 0.6039 0.6265; 0.4532 0.7212 0.6158; 0.0136 0.2418 0.6098; 0.6953 0.8904 0.5960; 0.4181 0.2672 0.5854; 0.1001 0.9139 0.5716; 0.6601 0.4368 0.5661; 0.0195 0.5569 0.5553; 0.3987 0.9669 0.5355; 0.7562 0.0891 0.5249; 0.3169 0.6111 0.5193; 0.9987 0.2588 0.5057; 0.7219 0.6346 0.4945; 0.4037 0.2823 0.4808; 0.9642 0.8043 0.4752; 0.3218 0.9264 0.4646; 0.7010 0.3367 0.4449; 0.0604 0.4566 0.4340; 0.6203 0.9795 0.4286; 0.3023 0.6262 0.4147; 0.0251 0.0031 0.4041; 0.7068 0.6517 0.3903; 0.2671 0.1724 0.3843; 0.6272 0.2896 0.3736; 0.0052 0.7033 0.3533; 0.3650 0.8240 0.3442; 0.9235 0.3559 0.3386; 0.5974 0.9965 0.3217; 0.3207 0.3731 0.3107; 0.0119 0.0180 0.3043; 0.5722 0.5381 0.2968; 0.9178 0.6823 0.2796; 0.2826 0.0942 0.2596; 0.6836 0.1425 0.2505; 0.2732 0.7530 0.2457; 0.9191 0.3418 0.2272", "Zr": "0.5093 0.2092 0.6917; 0.0342 0.6578 0.6835; 0.4798 0.7601 0.6791; 0.0035 0.2068 0.6711; 0.8135 0.5804 0.6006; 0.3399 0.0272 0.5928; 0.7730 0.1298 0.5890; 0.2993 0.5775 0.5810; 0.1170 0.9486 0.5100; 0.6431 0.3955 0.5023; 0.0776 0.4978 0.4978; 0.6034 0.9448 0.4902; 0.4213 0.3159 0.4192; 0.9474 0.7636 0.4111; 0.3803 0.8663 0.4073; 0.9068 0.3133 0.3995; 0.7170 0.6868 0.3289; 0.2406 0.1338 0.3210; 0.6863 0.2359 0.3166; 0.2113 0.6844 0.3084"}}, "notes_on_the_results": {"doubts": ["Some of its molecules are on no cation, and can turn at little cost, so its levels and the vacuum's step are those of just one of many nearly tied arrangements."]}, "run_times": ["a crystal's r²SCAN+rVV10 relaxation in VASP, with steps from PET-MAD (12 atoms): 274 s on 16 vCPUs (AMD EPYC).", "a search of the faces with the learned potential PET-MAD, 5 runs (60 to 84 atoms): 151 to 1,082 s each on 16 vCPUs (AMD EPYC).", "a film's r²SCAN+rVV10 relaxation in VASP, with steps from PET-MAD, 4 runs (60 to 84 atoms): 602 to 1,325 s each on 16 vCPUs (AMD EPYC).", "relaxations with the learned potential PET-MAD, 3 runs (60 to 84 atoms): 44 to 57 s each on 8 vCPUs (AMD EPYC, Intel Xeon).", "a film's single points in VASP, in r²SCAN+rVV10, r²SCAN, PBEsol and the LDA, with Bader's charges by critic2, 2 runs (60 to 84 atoms): 1,135 to 1,798 s each on 16 vCPUs (AMD EPYC, Intel Xeon).", "a film's one-shot HSE06 single point in VASP, after one in r²SCAN+rVV10 (84 atoms): 961 s on 32 vCPUs (Intel Xeon).", "a crystal's single points in VASP, in r²SCAN+rVV10, r²SCAN, PBEsol and the LDA, with Bader's charges by critic2 (12 atoms): 253 s on 8 vCPUs (AMD EPYC).", "a crystal's one-shot HSE06 single point in VASP, after one in r²SCAN+rVV10, 2 runs (12 atoms): 197 to 276 s each on 8 vCPUs (AMD EPYC).", "a crystal's single points in VASP, in r²SCAN+rVV10, r²SCAN, PBEsol and the LDA, with Bader's charges by critic2 (12 atoms): 179 s on 16 vCPUs (AMD EPYC).", "a film's one-shot HSE06 single point in VASP, after one in r²SCAN+rVV10 (60 atoms): 1,290 s on 16 vCPUs (AMD EPYC).", "a molecule's r²SCAN+rVV10 relaxation in VASP, and its single points in the other functionals (3 atoms): 457 s on 16 vCPUs (AMD EPYC)."]}